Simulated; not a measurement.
{"formula": "Mn2ZnN", "space_group": "R3m", "property": "plasma frequency and Fermi velocity", "method": {"name": "r²SCAN", "program": "The DFT code and BoltzTraP2 26.3.1", "known_error": "In our tests on 28 metals, its plasma frequencies missed the measured ones by 13% in the median and were mostly too high, most of all in the magnets Fe and FeSn, at 1.7 and 2.6 times the measured."}, "notes": ["BoltzTraP2 interpolated the bands from 2448 irreducible k-points. The sums over the Fermi surface are at 300 K, without spin–orbit coupling, averaged over magnetic domains. The plasma frequency is Drude's, unscreened. All electrons are taken to have one mean free path λ, which isn't calculated. Correlations that make electrons heavier are left out.", "These are the figures of the magnetic order that is given, and can change much with that order.", "The remaining notes are on the crystal's structure and ground state.", "r²SCAN can give a metal moments that are too large, or that the real one lacks, and can choose the wrong order.", "r²SCAN's large moments on Mn made several metals' volumes over 5% too large in our tests."], "caution": "The crystal's structure or ground state is in some doubt; see the notes after the results.", "structure": {"cell": {"a": 2.894, "c": 19.89}, "sites": [["Mn", "3a", 0, 0, 0], ["Mn", "3a", 0, 0, 0.2165], ["Zn", "3a", 0, 0, 0.4406], ["N", "3a", 0, 0, 0.6089]], "relaxed_in": "r²SCAN", "starting_structure": "a calculated one from the Alexandria database"}, "values": {"plasma_frequency_eV": 2.2, "rms_fermi_velocity_1e5_m_per_s": 2.73, "resistivity_times_mean_free_path_1e-16_ohm_m2": 31.2, "lowest_plasma_frequency_eV": 1.69, "highest_plasma_frequency_eV": 2.42, "resistivity_times_mean_free_path_along_best_axis_1e-16_ohm_m2": 26.6, "resistivity_times_mean_free_path_along_worst_axis_1e-16_ohm_m2": 47.4}, "ground_state": {"method": "r²SCAN", "program": "dft", "energy_above_hull_meV_per_atom": 49, "magnetic_order": "antiferromagnetic"}, "notes_on_the_results": {"notes": ["The plasma frequency is 2.42 eV in the ab plane and 1.69 along c, with a root mean square of 2.20. On their own k-mesh, these sums have 0.30 states per eV and atom at the Fermi level.", "The resistivity times λ is 26.6 × 10⁻¹⁶ Ω m² in the ab plane and 47.4 along c, with a harmonic mean of 31.2.", "The remaining notes are on the crystal's structure and ground state.", "Another structure of this formula, one from OQMD in space group Cmcm, lies 33 meV per atom below the crystal.", "In its magnetic order, a distortion strains the crystal by up to 1.3% and shifts atoms by up to 0.02 Å, which is averaged out in the structure that is given."]}, "run_times": {"this_property": ["r²SCAN single point with band energies, 11 runs (16 atoms, 1,568 k-points, spin-polarised): from 1.8 min to 6.6 min (both of those: bands at 320 k-points) on 16 vCPUs, summing to 41 min.", "BoltzTraP2, band interpolation and Boltzmann transport, 4 runs (16 atoms, 12 bands): from 4 s (113 irreducible k-points) to 31 s (2,448 irreducible k-points) on 4 vCPUs (AMD EPYC), summing to 45 s.", "Together these used 11 vCPU-hours."]}}